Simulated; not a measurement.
{"formula": "Hf4C3N", "space_group": "R-3m", "property": "surface energy and work function", "of": {"face": "(1 0 -1 1)", "termination": "half a plane of N, with Hf at 0.35 Å beneath it as cut"}, "method": {"name": "r²SCAN on a slab", "program": "dft", "known_error": "In our r²SCAN tests, work functions were 0.2 eV too low on average and up to 0.7 (37 faces of 16 crystals), and five elements' mean surface energies within 21% of measurement; compounds' are untested."}, "notes": ["The surface stress is rough: in our test on one face of a metal, it went from 0.8 to 1.9 N/m with the mesh and the thickness.", "The cut leaves half of one plane on each side, and a face that ends in a whole plane can have very different values.", "The cut breaks 37.2 Hf–Hf (3.24 to 3.32 Å), 22.9 Hf–C (2.26 to 2.35 Å) and 8.6 Hf–N (2.33 Å) bonds per nm², for the two new faces together.", "The slab is bare and stoichiometric. A learned potential (PET-OMat) chose its cut and starting positions, from which r²SCAN relaxed it. A reconstruction may have been missed, and no other thickness was tried.", "The values leave out spin–orbit coupling."], "values": {"surface_energy_J_per_m2": 4.02, "work_function_eV": 4.43, "tensile_surface_stress_averaged_over_directions_N_per_m": -2.3, "outer_atoms_move_out_from_slab_middle_A": {"N": -0.33}}, "structure": {"cell": {"a": 3.266, "c": 31.946}, "sites": [["Hf", "6c", 0, 0, 0.1238], ["Hf", "6c", 0, 0, 0.3745], ["C", "3a", 0, 0, 0], ["C", "6c", 0, 0, 0.2482], ["N", "3b", 0, 0, 0.5]], "relaxed_in": "r²SCAN", "starting_structure": "a calculated one from the Materials Project", "slab": {"atoms": 64, "thickness_A": 11.3, "surface_cell": {"a": 6.53, "b": 10.81, "gamma": 98.7}}}, "ground_state": {"method": "r²SCAN", "program": "dft", "energy_above_hull_meV_per_atom": 8, "magnetic_order": "none"}, "notes_on_the_results": {"notes": ["Another cut of this face gives 4.2 J/m², as the mean of its two sides.", "Another cut of this face gives 3.99 J/m², as the mean of its two sides."]}, "run_times": {"this_property": ["The learned potential PET-OMat, first guess at the structure, which DFT may not use (8 atoms): 20 s on 4 vCPUs (Intel Xeon).", "The learned potential PET-OMat, screening and relaxations of candidate slabs, 3 runs (at most 112 atoms): from 27 s (1 face) to 3.2 min (14 faces) on 16 vCPUs (AMD EPYC), summing to 4.7 min.", "r²SCAN relaxation in a fixed cell (40 atoms, 36 k-points, cell with vacuum, 6 steps): 39 s on 16 vCPUs (AMD EPYC).", "r²SCAN single point, 2 runs: 39 s (40 atoms, 85 k-points, cell with vacuum) and 76 s (8 atoms, 2,465 k-points) on 16 vCPUs.", "r²SCAN relaxation in a fixed cell, 4 runs (cell with vacuum): from 23 s (16 atoms, 84 k-points, 5 steps) to 9.9 min (64 atoms, 24 k-points, 6 steps) on 16 vCPUs, summing to 14 min.", "r²SCAN single point, 6 runs: from 35 s (16 atoms, 170 k-points, cell with vacuum) to 9.1 min (64 atoms, 45 k-points, cell with vacuum) on 16 vCPUs (Intel Xeon), summing to 17 min.", "r²SCAN single point (8 atoms, 1,955 k-points): 2.7 min on 4 vCPUs (Intel Xeon).", "Together these used 11 vCPU-hours.", "These runs were for 5 cuts of its faces together."]}}